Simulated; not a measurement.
{"step": "Ru(PhEt)(chd)* → Ru(cyclo[C(CHCH3)CHCHCHCHCH])(chd)* + H*", "abbreviations": {"PhEt": "ethylbenzene, C8H10", "chd": "1,3-cyclohexadiene, C6H8"}, "face": "Ru(10-11)", "about": "Part of a network of reactions for the thermal atomic layer deposition of Ru on itself. The slab was cut from the crystal at rev-vdW-DF2's lattice (a = 2.711, c = 4.276 Å), and is 6.5 Å thick, with its lowest 50% of atoms held. In rev-vdW-DF2 its surface energy is 10% above that of the lowest face that was tried, (0001). In rev-vdW-DF2's tests of this slab with Cl, CO and an adatom, a finer k-mesh than the energies' moved an energy of adsorption by up to 0.02 eV (1.0%), a wider cell (where the site was the same) by 0.008 eV (0.4%), and more held layers by 0.09 eV (4.8%), where the percentages are of those energies' mean size.", "method": "Plane-wave PAW DFT in our DFT code. rev-vdW-DF2 made the structures and vibrations, from starts that learned potentials proposed, and r²SCAN+rVV10, optB88-vdW and RPBE are single points on those structures. optB88-vdW is close kin to rev-vdW-DF2, so their agreement shows little, and RPBE has no dispersion, so it binds large fragments too weakly. A star marks what is adsorbed. Each fragment is alone in its cell on a clean face, where a film that grows is crowded and rough. Energies are electronic, with no zero-point energy unless they say so. The slab is Ru96, with its lowest 48 atoms held, in a cell of 1.59 nm² by 27.5 Å, with a dipole correction. Its k-mesh is 2×2 shifted for structures and 2×2 shifted for energies, which are extrapolated from a Gaussian smearing of 0.2 eV. Each energy had a search for lower electronic states. rev-vdW-DF2's also tested for a magnet, and the other methods have spin only where it found one. Wavenumbers are with the slab held still, so by the reduced mass the stretch of a bond to one of its atoms is too low, by up to about half where that atom is much the lighter. Reactants and products are each at their lowest found, and apart, from runs that aren't among those timed here. For a metal complex that any cycle doses, a whole silane, H2, O2, O3 and N2O, that is only among the forms in which it lands from the gas. Free molecules and solids were relaxed in rev-vdW-DF2 too, in cells and meshes of their own, and each method has one cutoff for them and the slab. Atoms count as bonded within 1.22 times the sum of their covalent radii plus 0.1 Å, and hollows of different stacking aren't told apart.", "search": "The learned potential PET-MAD began 18 scans and 40 guesses with the bonds half made, and refined the lowest, which it also tried at 24 other places. Another learned potential climbed from 32 copies of the lowest tops. DFT tried 3 of the lowest paths, and a lower one may exist. Moves between sites and conformers are taken to be faster than the step. One calculator jumped between all these structures, which is the likely cause of any warning on its trajectory's energy.", "known_errors": ["Against 15 barriers of small molecules on Ru, Rh, Ir and NiAl, derived from measurements (three are those of functionals that match molecular beams, one of them RPBE), the mean absolute error was 0.41 eV (46% of the mean size) in rev-vdW-DF2, 0.50 (55%) in r²SCAN+rVV10, 0.35 (39%) in optB88-vdW and 0.16 (18%) in RPBE. On average rev-vdW-DF2 put the 7 from the gas 0.56 eV (77%) too low, the 5 splittings on the surface 0.29 eV (31%) too low and the 3 recombinations 0.28 eV (22%) too high. In rev-vdW-DF2, 29 differences between them of over 0.2 eV (0.87 on average) were 58% off, and 86% had the right sign. So rev-vdW-DF2 missed our pass mark (0.2 eV and 25%, with differences under 50% off and 85% right in sign). RPBE met it. Trends between faces are barely tested. No measured case had a halogen, a precursor or a large ligand, or was on Mo or a silicide.", "In all 26 whole reactions that were checked against tabulated enthalpies (of metal halides, carbonyls and RuO₄), all four methods put the way from the gaseous precursor to the film too far uphill, by a mean 1.6 to 1.9 eV a molecule (47% to 57% of the mean size). Their spread doesn't show this error, and how it's shared among the steps is unknown.", "A random 162 steps were searched again on PET-MAD alone, about three times as hard and from another seed. In rev-vdW-DF2 its top was over 0.1 eV lower (about 14% of a typical barrier) in 24, and that much higher in 11. Only 10 of the lower ones were converged saddles that lead to the products, and those were at most 0.5 eV lower.", "As a test of the program alone, VASP made r²SCAN+rVV10 single points on the same structures for 1099 steps of smaller fragments without spin. Its barriers differed from our DFT code's by a mean 0.004 eV (0.6% of their mean size), and by at most 0.03."], "outcome": "The top is a saddle that was converged on DFT's forces, with a negative curvature along its mode. DFT relaxations from its two sides gave the structures before and after it. Those could stop at 0.05 eV/Å, so either may be a shelf and no true minimum.", "top_above_the_reactants_eV": {"rev-vdW-DF2": 0.44, "r²SCAN+rVV10": 0.34, "optB88-vdW": 0.6, "RPBE": 0.86, "range": "0.52 eV, 93% of their mean size (0.26 eV without RPBE)"}, "top_above_the_free_molecule_eV": {"rev-vdW-DF2": -1.72, "r²SCAN+rVV10": -2.24, "optB88-vdW": -1.51, "RPBE": 0.81, "range": "3.05 eV, 194% of their mean size (0.73 eV without RPBE)", "signs": "differ, but only by RPBE's"}, "reaction_energy_eV": {"rev-vdW-DF2": -3.48, "r²SCAN+rVV10": -3.83, "optB88-vdW": -3.29, "RPBE": -2.03, "range": "1.80 eV, 57% of their mean size (0.54 eV without RPBE)", "signs": "agree"}, "rates": {"about": "By transition-state theory, at kT/h over the highest in free energy of the top and the two sides, with no tunnelling, diffusion or count of equivalent paths. Where two fragments meet, a constant is per site, and is to be multiplied by both coverages. The adsorbate's atoms vibrate harmonically on a rigid slab, with imaginary modes and those under 50 cm⁻¹ raised to that, which understates the entropy of what is loosely bound.", "°C": [200, 300, 400], "forward": {"rev-vdW-DF2_zero_point_change_to_the_top_eV": -0.18, "rev-vdW-DF2_prefactor_over_the_top_at_300_°C_per_s": "6.9e+12", "log10_rate_constant_per_s": {"rev-vdW-DF2": [10.0, 10.6, 11.0], "r²SCAN+rVV10": [11.1, 11.5, 11.7], "optB88-vdW": [8.4, 9.2, 9.8], "RPBE": [5.6, 6.9, 7.9], "range": [5.5, 4.6, 3.8], "range_without_RPBE": [2.7, 2.3, 1.9]}}, "backward": {"rev-vdW-DF2_zero_point_change_to_the_top_eV": 0.06, "rev-vdW-DF2_prefactor_over_the_top_at_300_°C_per_s": "2.2e+14", "log10_rate_constant_per_s": {"rev-vdW-DF2": [-28.1, -20.6, -15.4], "r²SCAN+rVV10": [-30.8, -22.9, -17.3], "optB88-vdW": [-27.7, -20.3, -15.1], "RPBE": [-17.1, -11.6, -7.7], "range": [13.7, 11.3, 9.6], "range_without_RPBE": [3.1, 2.6, 2.2]}}, "from_the_gas": {"about": "Of an ideal gas that is trapped at every collision, and then either leaves or takes this step, on 15 sites a nm².", "collisions_per_site_and_s_at_10_Pa": [4800.0, 4300.0, 4000.0], "log10_chance_per_collision": {"rev-vdW-DF2": [0.0, 0.0, 0.0], "r²SCAN+rVV10": [0.0, 0.0, 0.0], "optB88-vdW": [0.0, 0.0, 0.0], "RPBE": [-12.3, -11.0, -10.1], "range": [12.3, 11.0, 10.1], "range_without_RPBE": [0.0, 0.0, 0.0]}}}, "in_rev-vdW-DF2": {"apart": {"Ru(PhEt)(chd)*": "C to 1 Ru (×5)", "Ru(cyclo[C(CHCH3)CHCHCHCHCH])(chd)*": "Ru to 4 Ru; C to 1 Ru (×6); C to 2 Ru (×2)", "H*": "H to 3 Ru"}, "along_the_path": {"before": {"eV_against_the_top_on_the_structures_mesh": -0.06, "parting_C6–H8_Å": 1.21, "bonded": "C to 1 Ru (×4); H to 1 Ru; C to 2 Ru (×2)"}, "top": {"eV_against_the_top_on_the_structures_mesh": 0.0, "parting_C6–H8_Å": 1.45, "bonded": "C to 1 Ru (×4); H to 1 Ru; C to 2 Ru (×2)"}, "after": {"eV_against_the_top_on_the_structures_mesh": -0.65, "parting_C6–H8_Å": 2.93, "bonded": "C to 1 Ru (×6); H to 2 Ru"}}, "at_the_top": {"bonds_to_the_slab_Å": {"C6–Ru(s)": [2.29], "H8–Ru(s)": [1.72], "C9–Ru(s)": [2.28], "C10–Ru(s)": [2.19], "C12–Ru(s)": [2.42, 2.44], "C16–Ru(s)": [2.37, 2.48], "C18–Ru(s)": [2.2]}, "own_bonds_Å": {"C2–C6": 1.52, "Ru1–C9": 2.34, "C6–C9": 1.47, "Ru1–C10": 2.34, "C9–C10": 1.49, "Ru1–C12": 2.34, "C10–C12": 1.49, "Ru1–C14": 2.15, "C12–C14": 1.47, "Ru1–C16": 2.37, "C14–C16": 1.47, "Ru1–C18": 2.36, "C9–C18": 1.48, "C16–C18": 1.49, "Ru1–C20": 2.11, "Ru1–C22": 2.11, "C20–C22": 1.43, "Ru1–C24": 2.15, "C22–C24": 1.43, "C24–C26": 1.52, "C26–C29": 1.54, "Ru1–C32": 2.13, "C20–C32": 1.44, "C29–C32": 1.52}, "bader_charge_e": -0.35, "bader_charges_e": {"Ru1": 0.64, "C2": 0.03, "C6": -0.06, "C9": -0.15, "C10": -0.19, "C12": -0.2, "C14": -0.16, "C16": -0.2, "C18": -0.19, "C20": -0.1, "C22": -0.1, "C24": -0.11, "C26": 0.06, "C29": 0.06, "C32": -0.1}, "work_function_eV": {"clean": 5.2, "with_it": 4.01}, "d_band_centre_of_the_bonded_atoms_when_clean_eV": -1.38, "largest_move_of_a_slab_atom_Å": 0.15, "wavenumbers_cm-1": "726i 37 42 46 64 73 89 95 142 155 179 203 206 222 241 311 319 338 358 390 397 406 415 429 463 511 512 523 539 564 606 613 686 758 775 777 802 814 824 829 849 850 865 867 890 913 918 927 951 981 992 1005 1008 1030 1048 1051 1076 1093 1105 1121 1151 1158 1214 1215 1218 1243 1279 1296 1309 1314 1324 1335 1353 1362 1379 1408 1411 1417 1424 1439 1450 1711 2888 2896 2909 2941 2968 2972 2984 3006 3009 3016 3018 3023 3042 3059 3060 3071 3073", "structure_Å": "Ru1 0.00 0.00 3.76; C2 3.60 -1.21 3.12; H3 3.31 -0.81 4.11; H4 4.38 -1.97 3.26; H5 4.07 -0.39 2.54; C6 2.40 -1.80 2.41; H7 2.04 -2.73 2.88; H8 3.12 -2.51 1.37; C9 1.28 -0.92 2.04; C10 -0.10 -1.46 1.94; H11 -0.26 -2.48 2.32; C12 -1.29 -0.57 1.90; H13 -2.23 -1.02 2.24; C14 -1.10 0.87 2.14; H15 -1.94 1.50 2.45; C16 0.23 1.45 1.91; H17 0.40 2.47 2.27; C18 1.42 0.56 1.97; H19 2.34 1.00 2.35; C20 -1.28 0.02 5.45; H21 -2.36 0.15 5.33; C22 -0.39 1.15 5.49; H23 -0.78 2.17 5.40; C24 1.00 0.81 5.49; H25 1.71 1.63 5.33; C26 1.48 -0.31 6.39; H27 2.53 -0.55 6.16; H28 1.48 0.04 7.44; C29 0.59 -1.56 6.23; H30 1.16 -2.38 5.74; H31 0.28 -1.96 7.21; C32 -0.62 -1.25 5.38; H33 -1.26 -2.12 5.13; Ru(s) 2.20 -1.74 0.13; Ru(s) -0.45 -1.38 -0.22; Ru(s) -2.52 0.39 0.03; Ru(s) 1.34 0.80 -0.22; Ru(s) -0.76 2.51 0.03"}}, "notes": ["Ru(PhEt)(chd)* is taken as it lands from the gas, with no full bond from its Ru to the slab. A form with one may be much lower, and may be the one in which it lands on another face.", "Whatever has over nine atoms other than H is in a wider cell than the rest. Each energy is taken against its own cell's clean slab."], "doubts": ["Some of these results are doubtful; see the notes after them."], "notes_on_the_results": {"doubts": ["Ru(cyclo[C(CHCH3)CHCHCHCHCH])(chd)* has a ring that lies on the slab, and holds its Ru by only one carbon, so it's well on the way to splitting."]}, "run_times": ["a search for a fragment's poses with the learned potential PET-MAD (129 atoms): 984 s on 16 vCPUs (AMD EPYC).", "a search for a step's saddles with the learned potential PET-MAD (129 atoms): 1,411 s on 16 vCPUs (AMD EPYC).", "rev-vdW-DF2 search for a saddle and its ends in our DFT code, with the learned potential PET-MAD choosing the steps, 2 runs (129 atoms): 1,736 to 3,299 s each on 16 vCPUs (Intel Xeon).", "rev-vdW-DF2 relaxation of a slab in our DFT code (96 atoms): 107 s on 16 vCPUs (Intel Xeon).", "rev-vdW-DF2 single point on a slab in our DFT code, with a search for lower electronic states, 3 runs (96 to 129 atoms): 41 to 631 s each on 16 vCPUs (AMD EPYC).", "r²SCAN+rVV10 single point on a slab in our DFT code, with a search for lower electronic states, 2 runs (96 to 129 atoms): 284 to 598 s each on 16 vCPUs (AMD EPYC, Intel Xeon).", "optB88-vdW single point on a slab in our DFT code, with a search for lower electronic states, 2 runs (96 to 129 atoms): 58 to 102 s each on 16 vCPUs (AMD EPYC).", "RPBE single point on a slab in our DFT code, with a search for lower electronic states, 2 runs (96 to 129 atoms): 48 to 131 s each on 16 vCPUs (AMD EPYC, Intel Xeon).", "searches for saddles and their ends with a learned potential, and not DFT (129 atoms): 21 s on one shared H100.", "rev-vdW-DF2 force constants of an adsorbate by finite differences in our DFT code, 6 runs (129 atoms): 1,356 to 6,061 s each on 16 vCPUs (AMD EPYC, Intel Xeon)."]}